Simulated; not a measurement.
{"formula": "Y3MnIn3Ge2", "space_group": "P-62m", "property": "orbital make-up of the electronic states", "method": {"name": "r²SCAN, with Löwdin's projections of the states", "program": "our DFT code", "known_error": "In our tests on 61 crystals, our DFT code and VASP agreed within 0.05 eV on a centre and 1 point on a share nine times in ten, but another choice of orbitals often changes a share by 10 to 60% of itself, and typically moves a centre by 0.1 eV, or by 0.3 for an early metal's d and 0.7 for a metal's p."}, "notes": ["Our DFT code projects the states on free atoms' orbitals, made orthogonal by Löwdin's method, and our own script averages over energy, so counts and shares are approximate.", "A shell's centre is the mean energy of the middle 80% of its filled states, over all its element's atoms, and its marks are the means around their 10% and 90% points. Its count includes its share of the bonds, so a formally empty shell has one too.", "Energies are from the Fermi level, and states are counted down to −12 eV, or −17 for Y 4d, In 5s, In 5p, Ge 4s and Ge 4p. A shell may have gaps between its marks, so its centre is a mean and needn't be a level. Weight in a distant band can pull a mark far out, and the centre too.", "Densities of states are of both spins, and are converged to about 5%, except beside narrow peaks and in dips. Those at the Fermi level are averaged over about 0.1 eV, so beside a steep edge they take in its tail.", "The rest of the states lies in shells that aren't named, such as most elements' outer s, or in no orbital, as between the atoms. Most metals' empty p shells aren't projected on, so their neighbours' counts and shares take in part of that weight.", "The d shell of Y is wide enough to take in part of the neighbours' states, so its weight in the filled states and at the Fermi level can be too high.", "These states are calculated without spin–orbit coupling, which would split In 5p.", "The remaining notes are on the crystal's structure and ground state.", "r²SCAN can give a metal moments that are too large, or that the real one lacks, and can choose the wrong order."], "structure": {"cell": {"a": 7.402, "c": 4.241}, "sites": [["Y", "3f", 0.4108, 0, 0], ["Mn", "1a", 0, 0, 0], ["In", "3g", 0.7542, 0, 0.5], ["Ge", "2d", "1/3", "2/3", 0.5]], "relaxed_in": "r²SCAN", "starting_structure": "a calculated one from the Alexandria database"}, "values": {"filled_shells": {"Y 4d": {"electrons_per_atom": 2.1, "centre_eV": -2.44, "lower_mark_eV": -7.1, "upper_mark_eV": -0.4}, "Mn 3d": {"electrons_per_atom": 5.6, "centre_eV": -2.99, "lower_mark_eV": -3.9, "upper_mark_eV": -1.0}, "In 5s": {"electrons_per_atom": 1.1, "centre_eV": -6.25, "lower_mark_eV": -9.4, "upper_mark_eV": -2.2}, "In 5p": {"electrons_per_atom": 2.2, "centre_eV": -3.3, "lower_mark_eV": -8.0, "upper_mark_eV": -1.0}, "Ge 4s": {"electrons_per_atom": 1.3, "centre_eV": -8.92, "lower_mark_eV": -10.1, "upper_mark_eV": -4.5}, "Ge 4p": {"electrons_per_atom": 3.0, "centre_eV": -2.88, "lower_mark_eV": -6.0, "upper_mark_eV": -1.2}}, "states_at_the_fermi_level_per_eV_per_atom": 0.47, "mean_states_per_eV_per_atom_in_ranges_from_the_fermi_level": {"−1.5 to 0 eV": 0.42, "−0.3 to 0 eV": 0.4, "0 to 0.3 eV": 0.28, "0 to 1.5 eV": 0.69}, "shares_at_the_fermi_level_percent": {"Y 4d": 49, "Mn 3d": 22, "In 5p": 11, "Ge 4p": 9, "In 5s": 2, "Ge 4s": 1, "the rest": 7}, "states_at_the_fermi_level_per_eV_per_atom_of_its_element": {"Y 4d": 0.69, "Mn 3d": 0.91, "In 5s": 0.028, "In 5p": 0.15, "Ge 4s": 0.016, "Ge 4p": 0.19}}, "ground_state": {"method": "r²SCAN", "program": "our DFT code", "energy_above_hull_meV_per_atom": 47, "magnetic_order": "antiferromagnetic"}, "notes_on_the_results": {"notes": ["Within 1.5 eV of the Fermi level the density of states, per eV and atom and averaged over about 0.1 eV, is highest (1.04) at +1.20 eV. Within 1.5 eV of the Fermi level it is lowest (0.20) at +0.30 eV."]}, "run_times": {"this_property": ["Our DFT code, r²SCAN single point with density of states (18 atoms, 180 k-points, 800-point k-mesh for the density of states, spin-polarised): 65 s on 16 vCPUs (AMD EPYC)."]}}